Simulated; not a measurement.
{"formula": "Y6Sc2Al", "space_group": "P4_2/mnm", "property": "orbital make-up of the electronic states", "method": {"name": "r²SCAN, with Löwdin's projections of the states", "program": "our DFT code", "known_error": "In our tests on 61 crystals, our DFT code and VASP agreed within 0.05 eV on a centre and 1 point on a share nine times in ten, but another choice of orbitals often changes a share by 10 to 60% of itself, and typically moves a centre by 0.1 eV, or by 0.3 for an early metal's d and 0.7 for a metal's p."}, "notes": ["Our DFT code projects the states on free atoms' orbitals, made orthogonal by Löwdin's method, and our own script averages over energy, so counts and shares are approximate.", "A shell's centre is the mean energy of the middle 80% of its filled states, over all its element's atoms, and its marks are the means around their 10% and 90% points. Its count includes its share of the bonds, so a formally empty shell has one too.", "Energies are from the Fermi level, and states are counted down to −17 eV. A shell may have gaps between its marks, so its centre is a mean and needn't be a level. Weight in a distant band can pull a mark far out, and the centre too.", "Densities of states are of both spins, and are converged to about 5%, except beside narrow peaks and in dips. Those at the Fermi level are averaged over about 0.1 eV, so beside a steep edge they take in its tail.", "The rest of the states lies in shells that aren't named, such as most elements' outer s, or in no orbital, as between the atoms. Most metals' empty p shells aren't projected on, so their neighbours' counts and shares take in part of that weight.", "The d shells of Y and Sc are wide enough to take in part of the neighbours' states, so their weight in the filled states and at the Fermi level can be too high.", "The remaining notes are on the crystal's structure and ground state.", "r²SCAN can give a metal moments that are too large, or that the real one lacks, and can choose the wrong order."], "values": {"filled_shells": {"Y 4d": {"electrons_per_atom": 2.1, "centre_eV": -1.02, "lower_mark_eV": -2.5, "upper_mark_eV": -0.2}, "Sc 3d": {"electrons_per_atom": 1.7, "centre_eV": -0.81, "lower_mark_eV": -1.9, "upper_mark_eV": -0.2}, "Al 3p": {"electrons_per_atom": 2.5, "centre_eV": -1.74, "lower_mark_eV": -3.2, "upper_mark_eV": -0.5}}, "states_at_the_fermi_level_per_eV_per_atom": 1.0, "mean_states_per_eV_per_atom_in_ranges_from_the_fermi_level": {"−1.5 to 0 eV": 1.15, "−0.3 to 0 eV": 1.13, "0 to 0.3 eV": 1.04, "0 to 1.5 eV": 1.29}, "shares_at_the_fermi_level_percent": {"Y 4d": 61, "Sc 3d": 22, "Al 3p": 4, "the rest": 13}, "states_at_the_fermi_level_per_eV_per_atom_of_its_element": {"Y 4d": 0.92, "Sc 3d": 0.97, "Al 3p": 0.36}}, "structure": {"cell": {"a": 9.998, "c": 5.309}, "sites": [["Y", "4f", 0.379, 0.379, 0], ["Y", "8i", 0.0385, 0.3109, 0], ["Sc", "4g", 0.2864, 0.7136, 0], ["Al", "2a", 0, 0, 0]], "relaxed_in": "r²SCAN", "starting_structure": "a calculated one from the Alexandria database"}, "ground_state": {"method": "r²SCAN", "program": "our DFT code", "energy_above_hull_meV_per_atom": 87, "magnetic_order": "antiferromagnetic"}, "notes_on_the_results": {"notes": ["Within 1.5 eV of the Fermi level the density of states, per eV and atom and averaged over about 0.1 eV, is highest (1.73) at +0.75 eV. Within 1.5 eV of the Fermi level it is lowest (0.86) at the lower end of that range."]}, "run_times": {"this_property": ["Our DFT code, r²SCAN single point with density of states (18 atoms, 112 k-points, 637-point k-mesh for the density of states, spin-polarised): 2.5 min on 16 vCPUs (AMD EPYC)."]}}